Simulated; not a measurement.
{"formula": "MgAg2ZnIn", "space_group": "P3m1", "property": "relaxed structure and formation energy", "method": {"name": "r²SCAN", "program": "dft", "known_error": "On alloys and other crystals with few anions or none in our tests, it missed measured formation enthalpies by 0.05 eV per atom and volumes by 1.5% on average. Its competing phases and elements may have used any of our builds. Put on one zero, their energies agreed within 0.13 meV per atom in nine of ten, but about one magnetic run in fifty ended in another state."}, "notes": ["A learned potential took the relaxation's first steps, and DFT finished it. No distortion of lower symmetry was looked for, except any that an order of spins or orbitals brings, so the crystal may be unstable against one.", "The hull is built from a list of measured and predicted phases of these elements, in the same method. Most of those were relaxed by a learned potential and then loosely by DFT, which in a few left the potential's cell as it was.", "In our tests the cohesive energies of 22 transition metals missed by 0.4 eV per atom on average, and a compound carries its elements' errors in proportion.", "The states at the Fermi level are averaged over about 0.1 eV.", "A label such as Ag1 counts that element's sites, in the structure's order.", "Our list of phases has no other structure of this formula, so none was compared."], "values": {"formation_energy_eV_per_atom": -0.088, "energy_above_hull_meV_per_atom": 46, "cohesive_energy_eV_per_atom": 2.35, "band_gap_eV": 0.0, "states_at_fermi_level_per_eV_per_atom": 0.25, "unenhanced_sommerfeld_coefficient_mJ_per_K2_per_mol_of_atoms": 0.58, "density_g_per_cm3": 7.12, "volume_Å3_per_atom": 19.61, "magnetic_order": "none", "dimensions_of_bonding": 3, "is_polar": true, "nearest_neighbours_Å": {"Ag–In": 2.67, "Mg–Ag": 2.69, "Ag–Zn": 2.72}, "neighbours": {"Mg": "6 Ag (3 at 2.69 and 3 at 2.82 Å), 3 Zn at 3.15 Å and 3 In at 3.46 Å", "Ag1": "2 Zn at 2.72 Å, 3 Mg at 2.82 Å, 3 In at 2.92 Å and 3 Ag at 3.04 Å", "Ag2": "2 In at 2.67 and 2.76 Å, 3 Mg at 2.69 Å, 3 Zn at 2.90 Å and 3 Ag at 3.04 Å", "Zn": "5 Ag (2 at 2.72 and 3 at 2.90 Å), 3 In at 3.02 Å and 3 Mg at 3.15 Å", "In": "5 Ag (1 at 2.67, 1 at 2.76 and 3 at 2.92 Å), 3 Zn at 3.02 Å and 3 Mg at 3.46 Å"}, "lowest_mixture_of_other_formulas": [{"formula": "MgAg2In", "space_group": "Fm-3m", "share_of_atoms": 0.571, "formation_energy_eV_per_atom": -0.159, "structure_is_from": "the Materials Project"}, {"formula": "AgZn2", "space_group": "Fd-3m", "share_of_atoms": 0.171, "formation_energy_eV_per_atom": -0.048, "structure_is_by_analogy": true}, {"formula": "Mg2AgZn3", "space_group": "R-3m", "share_of_atoms": 0.171, "formation_energy_eV_per_atom": -0.176, "structure_is_from": "Alexandria"}, {"formula": "AgIn2", "space_group": "Fm-3m", "share_of_atoms": 0.086, "formation_energy_eV_per_atom": -0.066, "structure_is_by_analogy": true}], "energy_above_that_mixture_meV_per_atom": 46}, "structure": {"cell": {"a": 4.565, "c": 5.433}, "sites": [["Mg", "1a", 0, 0, 0], ["Ag", "1b", "1/3", "2/3", 0.1824], ["Ag", "1c", "2/3", "1/3", 0.9035], ["Zn", "1b", "1/3", "2/3", 0.6823], ["In", "1c", "2/3", "1/3", 0.4124]], "relaxed_in": "r²SCAN", "before_relaxation": {"source": "a calculated one from the Alexandria database", "space_group": "P3m1", "cell": {"a": 4.651, "c": 5.451}, "sites": [["Mg", "1a", 0, 0, 0], ["Ag", "1b", "1/3", "2/3", 0.1809], ["Ag", "1c", "2/3", "1/3", 0.9057], ["Zn", "1b", "1/3", "2/3", 0.6818], ["In", "1c", "2/3", "1/3", 0.4127]]}}, "notes_on_the_results": {"notes": ["The formation energy is relative to hcp Mg, fcc Ag, hcp Zn and tetragonal In.", "The AgIn₂ in the mixture lies 19 meV per atom below a measured form, which is in space group I4/mcm (COD 1509415).", "No lower state came from starting with parallel spins."]}, "run_times": {"relaxation_and_ground_state": ["The learned potential PET-MAD, first guess at the structure, which DFT may not use (5 atoms): 10 s on 4 vCPUs (Intel Xeon).", "r²SCAN single point, 5 runs (5 atoms): from 9 s (448 k-points, light settings) to 15 s (972 k-points) on 4 vCPUs (AMD EPYC), summing to 60 s.", "r²SCAN relaxation (5 atoms, 448 k-points, 5 steps): 19 s on 4 vCPUs (AMD EPYC).", "r²SCAN relaxation (5 atoms, 972 k-points, 4 steps): 9 s on 16 vCPUs (AMD EPYC).", "r²SCAN single point with band energies (5 atoms, 525 k-points, bands at 231 k-points): 24 s on 4 vCPUs (AMD EPYC).", "Together these used 9.9 vCPU-minutes."]}}